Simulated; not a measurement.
{"formula": "Bi2ZnO4", "space_group": "C2/m", "property": "band gap under pressure", "method": {"name": "r²SCAN, from cells of slightly less and more volume with the shape and atoms relaxed, at 0 K", "program": "dft", "known_error": "In our tests of r²SCAN on nine mostly stiff crystals without moments, the gap's dE/d ln V was on average 1.0 eV from the measured one and its dE/dP 7 meV per GPa, though a soft crystal's error per GPa can be many times that."}, "notes": ["The slopes leave out spin–orbit coupling, which can change them.", "The remaining notes are on the crystal's structure and ground state.", "The gap of an oxide of Zn, Cd, In or tetravalent Sn in r²SCAN is often half the real one."], "caution": "Some of these results are doubtful; see the notes after them.", "structure": {"cell": {"a": 10.321, "b": 3.416, "c": 6.657, "beta": 116.09}, "sites": [["Bi", "4i", 0.2024, 0, 0.7278], ["Zn", "2a", 0, 0, 0], ["O", "4i", 0.1691, 0, 0.2997], ["O", "4i", 0.376, 0, 0.0575]], "relaxed_in": "r²SCAN", "starting_structure": "a calculated one from the Alexandria database"}, "values": {"gap_slope_with_pressure_meV_per_GPa": null, "gap_slope_with_log_volume_eV": 0.61, "least_direct_gap_slope_with_log_volume_eV": -0.37, "hydrostatic_bulk_modulus_GPa": null}, "ground_state": {"method": "r²SCAN", "program": "dft", "energy_above_hull_meV_per_atom": 61, "band_gap_eV": 2.23, "band_gap_with_spin_orbit_eV": 2.14, "magnetic_order": "none"}, "notes_on_the_results": {"notes": ["With 2% less and more volume (steps of 0.02 in ln V), and the shape and atoms relaxed, the pressure changes by +1.27 and −1.06 GPa, which is a bulk modulus of 58.3 GPa. Each 1% of volume changes a by 0.34%, b by 0.16% and c by 0.42%, and the angles too. Since layers, chains and molecules are too easily squeezed without dispersion forces, that modulus can't be trusted, and nor can a slope per GPa, so neither counts as a result.", "The r²SCAN gap changes by −13 meV when squeezed and by +12 meV when stretched, so dE/d ln V is 0.61 eV and dE/dP is −10.5 meV per GPa.", "The least direct gap changes by +8 meV when squeezed and by −6 meV when stretched, so its dE/d ln V is −0.37 eV and its dE/dP is 6.3 meV per GPa.", "A slope of under 1 eV in the volume is within the method's error, so even its sign is unsure.", "The remaining notes are on the crystal's structure and ground state.", "The crystal's relaxation moved far from the starting structure.", "The crystal's relaxation began in space group C2/c with 14 atoms in the primitive cell, and ended within 0.03 Å of the higher symmetry of space group C2/m.", "Another structure of this formula, one built by analogy with a form of ZnSb₂O₄, in space group P4_2/mbc, lies 12 meV per atom below the crystal."]}, "run_times": {"this_property": ["r²SCAN relaxation in a fixed cell, 9 runs (7 atoms, 432 k-points): from 7 s (1 step) to 13 s (5 steps) on 16 vCPUs (AMD EPYC), summing to 1.7 min.", "r²SCAN single point with band energies, 3 runs (7 atoms, 108 k-points, bands at 89 k-points): 8 to 10 s each on 4 vCPUs (AMD EPYC), summing to 27 s.", "Together these used 29 vCPU-minutes."]}}